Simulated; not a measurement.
{"formula": "BaSO3", "space_group": "P2_1/m", "property": "relaxed structure and formation energy", "method": {"name": "r²SCAN", "program": "dft", "known_error": "On oxides and halides in our tests, it missed measured formation enthalpies by 0.07 eV per atom and volumes by 1% on average. Its competing phases and elements may have used any of our builds. Put on one zero, their energies agreed within 0.13 meV per atom in nine of ten, but about one magnetic run in fifty ended in another state."}, "notes": ["A learned potential took the relaxation's first steps, and DFT finished it. No distortion of lower symmetry was looked for, except any that an order of spins or orbitals brings, so the crystal may be unstable against one.", "The hull is built from a list of measured and predicted phases of these elements, in the same method. Most of those were relaxed by a learned potential and then loosely by DFT, which in a few left the potential's cell as it was.", "A label such as O1 counts that element's sites, in the structure's order.", "The formation energy is relative to bcc Ba, orthorhombic S₈ and O₂ molecules.", "Our list of phases has no other structure of this formula, so none was compared.", "The relaxed crystal is itself among the listed phases, one from the Materials Project.", "The gap in r²SCAN is typically 20 to 30% too narrow, by our tests."], "values": {"formation_energy_eV_per_atom": -2.364, "energy_above_hull_meV_per_atom": 86, "cohesive_energy_eV_per_atom": 5.07, "band_gap_eV": 4.84, "gap_is_direct": false, "least_direct_gap_eV": 4.86, "density_g_per_cm3": 4.41, "volume_Å3_per_atom": 16.37, "magnetic_order": "none", "dimensions_of_bonding": 3, "is_polar": false, "nearest_neighbours_Å": {"S–O": 1.53, "Ba–O": 2.79}, "neighbours": {"Ba": "9 O at 2.79 to 2.97 Å and 4 S (1 at 3.52, 1 at 3.53 and 2 at 3.54 Å) [3 more S at 3.79 to 3.87 Å]", "S": "3 O (2 at 1.53 and 1 at 1.54 Å) and 4 Ba (1 at 3.52, 1 at 3.53 and 2 at 3.54 Å)", "O1": "1 S at 1.54 Å and 3 Ba (1 at 2.80 and 2 at 2.97 Å)", "O2": "1 S at 1.53 Å and 3 Ba (1 at 2.79, 1 at 2.83 and 1 at 2.87 Å)"}, "lowest_mixture_of_other_formulas": [{"formula": "BaSO4", "space_group": "Pnma", "share_of_atoms": 0.9, "formation_energy_eV_per_atom": -2.453, "structure_is_from": "the Materials Project"}, {"formula": "BaS", "space_group": "Fm-3m", "share_of_atoms": 0.1, "formation_energy_eV_per_atom": -2.428, "structure_is_from": "the Materials Project"}], "energy_above_that_mixture_meV_per_atom": 86}, "measured": ["Measured: density 4.44 g/cm³ (monoclinic, 298 K).", "Measured: density 4.44 g/cm³.", "Measured: formation enthalpy -282.5 kcal/mol (298 K).", "Measured: formation enthalpy -281.9 kcal/mol (298 K)."], "structure": {"cell": {"a": 4.665, "b": 5.499, "c": 6.637, "beta": 105.99}, "sites": [["Ba", "2e", 0.1579, 0.25, 0.2736], ["S", "2e", 0.4224, 0.25, 0.8252], ["O", "2e", 0.764, 0.25, 0.8702], ["O", "4f", 0.32, 0.0299, 0.6814]], "relaxed_in": "r²SCAN", "before_relaxation": {"source": "a calculated one from the Open Quantum Materials Database", "space_group": "P2_1/m", "cell": {"a": 4.627, "b": 5.507, "c": 6.583, "beta": 105.75}, "sites": [["Ba", "2e", 0.1584, 0.25, 0.2741], ["S", "2e", 0.4232, 0.25, 0.8274], ["O", "2e", 0.7693, 0.25, 0.8712], ["O", "4f", 0.3192, 0.0292, 0.6816]]}}, "notes_on_the_results": {"notes": ["Through its 9 O, Ba shares edges with 8 Ba and 3 S, and corners with 2 Ba and 3 S. Through its 3 O, S shares edges with 3 Ba, and corners with 3 Ba.", "No moments survive from a start with parallel spins.", "The band gap is indirect, from a point near k = (0.5, 0.25, −0.5) to a point near k = (0.5, 0.4, −0.5). At their nearest, the two edges' k-points lie 0.17 Å⁻¹ apart. The least direct gap lies at a point near k = (0.5, 0.37, −0.5). Here k is in the reciprocal axes of the conventional cell."]}, "run_times": {"relaxation_and_ground_state": ["The learned potential PET-MAD, first guess at the structure, which DFT may not use (10 atoms): 18 s on 4 vCPUs (AMD EPYC).", "r²SCAN single point, 2 runs (10 atoms): 9 s (60 k-points, spin-polarised) and 10 s (240 k-points) on 4 vCPUs (AMD EPYC).", "r²SCAN relaxation (10 atoms, 60 k-points, 7 steps): 16 s on 4 vCPUs (AMD EPYC).", "r²SCAN single point with band energies (10 atoms, 60 k-points, bands at 131 k-points): 9 s on 16 vCPUs (AMD EPYC).", "r²SCAN single point with band energies, 2 runs (10 atoms, 60 k-points): 6 s (bands at 42 k-points) and 6 s (bands at 15 k-points) on 4 vCPUs (AMD EPYC).", "Together these used 6.7 vCPU-minutes."]}}